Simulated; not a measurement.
{"formula": "LiCuInF6", "space_group": "P4_2nm", "property": "Bader charges", "method": {"name": "r²SCAN+U (U = 3 eV on Cu), with Bader's analysis of the density", "program": "our DFT code", "known_error": "In our tests on over 100 crystals, our DFT code's and VASP's mean charges of an element differed by 0.01 e in the median, and by about 0.3 e at most, in perchlorates, where our DFT code's match a calculation with all the electrons."}, "notes": ["A Bader charge is not an oxidation state: in a salt it's usually smaller, and in an alloy it also counts how the atoms share the space.", "Our own script averages the atoms' charges, and gives any maximum of the density on a bond between two like atoms of a non-metal or metalloid to those atoms.", "The remaining notes are on the crystal's structure and ground state.", "In our tests on five chlorides and bromides, the gap in r²SCAN with a U was up to 1.5 eV too narrow. We have tested no fluoride, whose gap may be several eV too narrow.", "r²SCAN+U can choose the wrong magnetic order, or give one to a crystal that really has none."], "structure": {"cell": {"a": 4.686, "c": 9.632}, "sites": [["Li", "2a", 0, 0, 0], ["Cu", "2a", 0, 0, 0.3285], ["In", "2a", 0, 0, 0.6601], ["F", "4c", 0.1917, 0.1917, 0.1598], ["F", "4c", 0.2025, 0.2025, 0.4941], ["F", "4c", 0.2095, 0.2095, 0.8266]], "relaxed_in": "r²SCAN+U (U = 3 eV on Cu)", "starting_structure": "a calculated one from the Alexandria database"}, "values": {"mean_charges_e": {"Li": 0.92, "Cu": 1.48, "In": 2.21, "F": -0.77}, "mean_basin_volumes_Å3": {"Li": 3.0, "Cu": 8.8, "In": 11.1, "F": 13.8}}, "ground_state": {"method": "r²SCAN+U", "program": "our DFT code", "energy_above_hull_meV_per_atom": 20, "magnetic_order": "antiferromagnetic"}, "run_times": {"this_property": ["Our DFT code, r²SCAN+U single point with Bader charges (36 atoms, 96 k-points, spin-polarised): 3.1 min on 16 vCPUs (Intel Xeon)."]}}